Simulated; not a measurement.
{"formula": "Sr2FeRuO6", "space_group": "C2/m", "property": "electronic permittivity and Born charges", "method": {"name": "HSE06 perturbation theory, with the ions held, on the structure from r²SCAN+U (U = 2.5 eV on Fe), in its magnetic order and averaged over that order's domains", "program": "dft", "known_error": "In our tests of HSE06 on 15 magnetic insulators, beside four in which it gave no value or didn't finish, the electronic permittivity was typically 6% from the measured one, and no crystal's mean error was much over 10%, except in two compounds of Eu, whose values were 20 and 51% too high, but no tested crystal had a moment on a 4d or 5d metal."}, "notes": ["The indices and the reflectance, at normal incidence, hold well below the gap and above the vibrations, and the polarisability is by Clausius and Mossotti's relation. A single permittivity is a mean over directions, and the single index and the reflectance follow from the mean electronic permittivity. The principal indices are listed lowest first, and the birefringence is their spread.", "Tensors have x along a and y in the plane of a and b, and a Born tensor is that of the atom at its site's listed position, with a row for each direction of the field. An element's sites are numbered in the structure's order.", "The structure's stability wasn't tested in HSE06.", "The remaining notes are on the crystal's structure and ground state.", "r²SCAN+U can choose the wrong magnetic order, or give one to a crystal that really has none."], "caution": "Some of these results are doubtful; see the notes after them.", "structure": {"cell": {"a": 9.604, "b": 5.537, "c": 5.577, "beta": 125.46}, "sites": [["Sr", "4i", 0.2498, 0, 0.7485], ["Fe", "2a", 0, 0, 0], ["Ru", "2d", 0, 0.5, 0.5], ["O", "4i", 0.2532, 0, 0.2094], ["O", "8j", 0.0226, 0.2526, 0.2765]], "relaxed_in": "r²SCAN+U (U = 2.5 eV on Fe)", "starting_structure": "a calculated one from the Alexandria database"}, "values": {"electronic_permittivity": 6.28, "refractive_index": 2.51, "principal_refractive_indices": [2.503, 2.505, 2.51], "birefringence": 0.008, "reflectance_below_the_gap": 0.185, "electronic_polarisability_Å3_per_formula_unit": 18.4, "electronic_permittivity_tensor": [[6.27, 0, 0], [0, 6.3, 0], [0, 0, 6.27]], "born_charges_e": [{"site": "Sr", "mean": 2.52, "tensor": [[2.52, 0, 0.02], [0, 2.51, 0], [-0.08, 0, 2.53]]}, {"site": "Fe", "mean": 5.89, "tensor": [[5.9, 0, -0.56], [0, 5.82, 0], [0.49, 0, 5.95]]}, {"site": "Ru", "mean": 6.93, "tensor": [[6.97, 0, 0.3], [0, 6.88, 0], [-0.33, 0, 6.93]]}, {"site": "O1", "mean": -2.98, "tensor": [[-3.94, 0, -1.67], [0, -1.78, 0], [-1.69, 0, -3.22]]}, {"site": "O2", "mean": -2.97, "tensor": [[-2.5, 1.07, 0.89], [1.12, -3.54, -1.37], [0.85, -1.34, -2.87]]}]}, "ground_state": {"method": "r²SCAN+U", "program": "dft", "energy_above_hull_meV_per_atom": 0, "magnetic_order": "antiferromagnetic"}, "notes_on_the_results": {"notes": ["Where the gap without exact exchange is narrow or closed, as it is here, HSE06's electronic permittivity can be far off.", "The remaining notes are on the crystal's structure and ground state.", "In its magnetic order, a distortion strains the crystal by up to 0.2% and shifts atoms by up to 0.06 Å, which is averaged out in the structure that is given.", "The crystal has moments on Ru, which has no U, and in our tests on such compounds the gap in r²SCAN+U was typically a third of HSE06's.", "The ground state leaves out spin–orbit coupling, which is strong on Ru, and can change or remove the moments, and with them the order and any gap."]}, "run_times": {"this_property": ["HSE06 single point (20 atoms, 32 k-points, spin-polarised): 87 s on 16 vCPUs (AMD EPYC).", "HSE06 DFPT permittivity and Born charges with their ground state (20 atoms, 32 k-points, further k-points of its own for the field's response, spin-polarised): 13 min on 32 vCPUs (AMD EPYC).", "Together these used 7.1 vCPU-hours."]}}